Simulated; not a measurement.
{"formula": "Ba4Mn3AmO12", "space_group": "R-3m", "property": "refractive index and optical absorption", "method": {"name": "r²SCAN+U by independent particles, moved to HSE06's gap, without excitons, local fields, phonons or spin–orbit coupling", "program": "dft", "known_error": "We have no test on magnets, and in our tests on 54 other crystals with direct gaps over 1.2 eV, it missed the refractive index measured below the gap by 3% on average."}, "notes": ["Spin–orbit coupling, which is left out, splits a partly filled f shell, and may change the gap and this spectrum markedly.", "The onsets share the error of HSE06's gap. We have no test on such magnets, and in our tests on four magnetic dioxides of actinides HSE06 missed the measured gap by 0.3 eV on average.", "The remaining notes are on the crystal's structure and ground state.", "Nearly all the compounds of Am from which the hull is built are copies of like elements' compounds, so a missing competing phase is likelier than usual.", "A partly filled 5f shell has several states in r²SCAN, and a calculation can end in one that is up to 0.1 eV per atom above the lowest, with another gap and another ranking of the magnetic orders. In our tests against measurement, r²SCAN bound trivalent americium too weakly, by about 0.8 eV for each Am atom, and tetravalent by 0.4. So it can make americium divalent where it really isn't.", "The ground state's moments on americium are the spins alone, without the orbital moments that spin–orbit coupling brings. In trivalent americium, the usual kind, the orbital moment cancels the spin, so americium may really have no moment.", "r²SCAN puts the filled 5f levels of americium too high and the empty ones too low, so the real gap may be much wider than r²SCAN's, as it was by 1.5 to 2 eV in our tests of three dioxides.", "With spin–orbit coupling a gap in r²SCAN+U is usually too narrow, so it needn't be nearer the real one than the gap without.", "r²SCAN+U can choose the wrong magnetic order, or give one to a crystal that really has none."], "caution": "Some of these results are doubtful; see the notes after them.", "structure": {"cell": {"a": 5.805, "c": 28.605}, "sites": [["Ba", "6c", 0, 0, 0.2174], ["Ba", "6c", 0, 0, 0.3691], ["Mn", "3a", 0, 0, 0], ["Mn", "6c", 0, 0, 0.0873], ["Am", "3b", 0, 0, 0.5], ["O", "18h", 0.1462, 0.8538, 0.9578], ["O", "18h", 0.157, 0.843, 0.1225]], "relaxed_in": "r²SCAN+U (U = 1.7 eV on Mn)", "starting_structure": "a guess, made by putting other elements into another crystal's structure, with its cell estimated from like compounds, by learned potentials and a fit to DFT's volumes"}, "values": {"refractive_index_at_long_wavelengths": 2.23, "electronic_permittivity": 4.95, "refractive_index_at_589_nm": 2.33, "refractive_index_at_589_nm_by_polarisation": {"across c": 2.29, "along c": 2.39}, "birefringence_at_long_wavelengths": 0.148, "birefringence_at_589_nm": 0.21, "abbe_number": 15, "onset_of_direct_absorption_at_1_per_μm_eV": 3.59, "onset_above_band_gap_eV": 0.7, "onset_of_direct_absorption_at_10_per_μm_eV": 3.62, "direct_absorption_at_589_nm_per_μm": 0, "efficiency_of_an_ideal_solar_cell_0.5_μm_thick_by_direct_absorption_percent": 2.2}, "ground_state": {"method": "r²SCAN+U", "program": "dft", "energy_above_hull_meV_per_atom": 0, "magnetic_order": "antiferromagnetic"}, "notes_on_the_results": {"notes": ["Every transition is moved up by 1.66 eV, which makes the least direct gap 2.90 eV, as in HSE06. That is also its band gap.", "The transition across r²SCAN+U's least direct gap is forbidden or nearly so: its Kane energy 2|p|²/m is under 0.01 eV. The first transition at that point whose mean Kane energy is 1 eV or more lies 2.86 eV higher.", "Direct absorption that is under 1 per μm, but can still matter in a thick piece, begins at the least direct gap of 2.90 eV.", "Some polarisation reaches 1 per μm at 2.99 eV, but from 3.24 to 3.58 eV none does, and only at 3.79 eV do they all. By axis, it is first reached at 3.03 eV across c and 3.60 eV along c. In between, the strongest absorption falls back to 0.02 per μm, at 3.38 eV.", "Up to 10 eV, the mean ε₂, smoothed by 0.1 eV, has peaks of 5.5 at 3.7 eV, 4.4 at 5.2 eV, 5.6 at 6.9 eV and 3.8 at 8.8 eV.", "Sunlight (AM1.5G) offers 2.5 mA/cm² above the band gap of 2.90 eV, of which a film 500 nm thick on a mirror, with no reflection at its front, absorbs 0.9. With only the radiative loss of a perfect absorber with that gap, a film's efficiency would be 2.2%. That is as uncertain as the absorption near the edge.", "The shift exceeds the gap that it corrects, so the strength of the absorption near the edge is uncertain. Where that absorption is strong, the index is uncertain too, even at long wavelengths. In a magnet one shift for all transitions is crude, and those within an ion's own shell, which colour many such crystals, are missing. Its magnetic order, with its orbitals, has less symmetry than the given structure, and so adds to any difference between polarisations. Domains, or warmth, would average that part out. With Am, spin–orbit coupling could lower the edge by anything from almost nothing to about 1.2 eV, and no value from this spectrum is corrected for that. If p, d or f levels of Am form a band edge, spin–orbit coupling mixes them, which can brighten a weak or forbidden transition, though not one that parity forbids, and can shrink the spread between polarisations. r²SCAN+U misplaces the f levels of Am, so the transitions from or to them are unreliable.", "The order of its spins splits polarisations that the given structure makes alike, so the spread of the onsets is unsure, and the birefringence may owe something to that order.", "A weaker band lies below the main absorption, and the onset at 1 per μm may be either's.", "The remaining notes are on the crystal's structure and ground state.", "In its magnetic order, a distortion strains the crystal by up to 0.3% and shifts atoms by up to 0.08 Å, which is averaged out in the structure that is given.", "The ground state's band edges weren't searched for again with spin–orbit coupling, so its gap with that may be too wide."]}, "run_times": {"this_property": ["HSE06 single point with band energies, 2 runs (40 atoms, 12 k-points, bands at 7 k-points, spin-polarised): 19 min each on 32 vCPUs (Intel Xeon).", "PBEsol+U single point, 2 runs (40 atoms, 9 k-points, spin-polarised): 62 s to 1.9 min each on 4 vCPUs (Intel Xeon).", "PBEsol+U search for the lowest filling of the orbitals (40 atoms, 9 k-points, spin-polarised, light settings): 8.9 min on 4 vCPUs (Intel Xeon).", "r²SCAN+U single point with independent-particle optics, 2 runs (40 atoms, 80 k-points, spin-polarised): 5.2 min (1 k-point for the optics, 145 empty bands) and 93 min (213 empty bands, k·p interpolation between the k-points) on 16 vCPUs (Intel Xeon).", "Together these used 47 vCPU-hours."]}}